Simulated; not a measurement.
{"molecule": "AlMe2Br", "what": "The cross section and rate for the ionisation of bromodimethylaluminium by electrons, with its polarisability, in the gas", "formula": "C2H6AlBr", "ligands": {"Me": "methyl"}, "about": "Each species is calculated as one molecule in vacuum, in its lowest form found. Molecules are chosen to fill series, and some have never been made.", "series": ["The ions of MMe2Br, in the gas", "The ions of AlBrX2, in the gas", "The ions of AlMe2X, in the gas", "The ions of AlMeₙBr, in the gas", "The ions of AlMe₃₋ₙBrₙ, in the gas"], "method": {"structure": "The lowest form found of the neutral, a singlet, from starts that the learned potential OrbMol-v2 proposed. It was relaxed in ωB97X-D3(BJ), in PySCF.", "cross_section": "The binary-encounter-Bethe (BEB) model of Kim and Rudd (Phys. Rev. A 50, 3954), a formula with no fitted constant, on the binding and kinetic energies of Hartree–Fock orbitals from PySCF 2.15.1. Those are in def2-TZVP. The level with the largest share (93%) of the orbital that ωB97X-D3(BJ)'s ion lacks is moved to ωB97M-V's vertical ionisation energy, as is any that lies above that, and the others keep Hartree–Fock's energies, which are often too deep. The rates depend strongly on those levels, so they're rougher than the peak. It's the total over all the ions that a collision gives, but leaves out excitation followed by autoionisation. Orbitals of like energies are listed together. Atoms beyond Ne have that basis uncontracted, and SBKJC core potentials, after Huo and Kim (Chem. Phys. Lett. 319, 576). Ionisation from those cores is left out.", "on_G₀W₀'s_levels": "The same sum, on ωB97X-D3(BJ)'s orbitals in that basis, with their binding energies from PySCF's G₀W₀ (density-fitted, by analytic continuation), and with no level moved. Each estimates a band of the photoelectron spectrum, without spin–orbit coupling, though beyond about 20 eV a real band often breaks up into satellites. Levels that DFT puts deeper than 40 eV only keep DFT's energies, and are marked so. A level's make-up is Löwdin's, in the free atoms' orbitals.", "dipole_and_polarisability": "ωB97M-V without its VV10 term, in PySCF, with all electrons in x2c-TZVPPall and diffuse functions. The polarisability is the electronic part alone, from the dipole in small static fields."}, "checks_against_measurements": ["On 13 measured peak cross sections of main-group molecules (etchants, CO2 and halides of Si, Ga, Ge and Sn), BEB on Hartree–Fock's levels is off by a mean of 1.54 Å² (20.6%), and it misses the limits that were set beforehand (20% in values, 50% in their differences, and 85% of those with the right sign). Its mean signed error is -9.8%, and its largest is 3.71 Å². Its differences between related molecules are 38% off, and 10 of the 11 that are clearly not zero have the right sign. On those 13, BEB on G₀W₀'s levels is off by 22.7%, and misses the limits too. On 7 more (alcohols, oxides of nitrogen and C2H2), which are too few to judge, the two are off by 12.5% and 20.6%, or 16.1% and 19.5% with a rough value for SiMe4.", "The rates, and the cross sections away from the peak, aren't checked.", "On 240 measured photoelectron bands up to 20 eV, of 50 small closed-shell molecules with no metal (matched in order), G₀W₀ is off by a mean of 0.24 eV (1.6%) and at most 1.0 eV, which passes the limit of 3% that was set beforehand. On 58 measured first bands of closed shells, many with heavy atoms, G₀W₀ is off by a mean of 0.15 eV (1.3%) and at most 0.5 eV, which passes the limit of 3% that was set beforehand. Radicals' aren't checked.", "On 16 measured polarisabilities (of hydrides, halides, three metallocenes and OsO4), ωB97M-V is off by a mean of 0.31 Å³ (3.6%), which passes the limit of 6% that was set beforehand, as do its trends. It had no case like this one, so this counts as unchecked."], "vertical_ionisation_energy_eV": {"ωB97M-V": 9.98, "PBE0-D3(BJ)": 9.64, "r²SCAN-D4": 9.45, "B2GP-PLYP-D3(BJ)": 9.92, "CCSD(T)": 10.11}, "Hartree–Fock_orbitals_[binding_eV,kinetic_eV,electrons]": [[10.7, 23.5, 2, "moved to the ionisation energy"], [11.3, 16.9, 2], [11.8, 21.5, 4], [14.6, 17.4, 2], [14.9, 25.0, 6], [15.2, 23.9, 2], [25.2, 32.0, 4], [27.5, 12.9, 2], [304.8, 435.9, 4]], "BEB_cross_section_Å²": {"10 eV": 0.00301, "12 eV": 0.465, "15 eV": 2.02, "20 eV": 5.4, "30 eV": 9.54, "50 eV": 12.5, "70 eV": 12.9, "100 eV": 12.1, "200 eV": 9.22, "500 eV": 5.21, "1000 eV": 3.11}, "its_peak": {"eV": 65, "Å²": 12.9}, "BEB_rate_coefficient_for_Maxwellian_electrons_m³_per_s": {"kT = 2 eV": {"value": 3.2e-16, "with_the_methods'_highest_and_lowest_ionisation_energies": [3.1e-16, 3.8e-16]}, "kT = 3 eV": {"value": 2.8e-15, "with_the_methods'_highest_and_lowest_ionisation_energies": [2.7e-15, 3.1e-15]}, "kT = 5 eV": {"value": 1.9e-14, "with_the_methods'_highest_and_lowest_ionisation_energies": [1.8e-14, 2e-14]}, "kT = 10 eV": {"value": 9.6e-14, "with_the_methods'_highest_and_lowest_ionisation_energies": [9.5e-14, 9.9e-14]}}, "on_G₀W₀'s_levels": {"G₀W₀_levels_[binding_eV,kinetic_eV,electrons,make-up]": [[10.2, 24.8, 2, "48% Br 4p, 44% C 2p"], [10.9, 17.1, 2, "93% Br 4p"], [11.3, 21.6, 4, "50% Br 4p, 34% C 2p"], [13.9, 18.7, 2, "44% C 2p, 22% Br 4p"], [14.2, 25.4, 6, "59% C 2p, 37% H 1s"], [14.4, 22.8, 2, "51% C 2p, 29% H 1s"], [22.3, 32.7, 4, "51% C 2s, 38% H 1s"], [23.6, 13.1, 2, "85% Br 4s"], [278.9, 435.5, 4, "99% C 1s", "DFT's"]], "BEB_cross_section_Å²": {"12 eV": 0.605, "15 eV": 2.46, "20 eV": 6.05, "30 eV": 10.6, "50 eV": 13.6, "70 eV": 13.9, "100 eV": 13.0, "200 eV": 9.84, "500 eV": 5.54, "1000 eV": 3.3}, "its_peak": {"eV": 64, "Å²": 13.9}, "BEB_rate_coefficient_for_Maxwellian_electrons_m³_per_s": {"kT = 2 eV": 3.7e-16, "kT = 3 eV": 3.2e-15, "kT = 5 eV": 2.1e-14, "kT = 10 eV": 1.1e-13}, "agreement": "Its first level, at 10.21 eV, is 2% above ωB97M-V's vertical ionisation energy without its spin–orbit shift. Its peak is 8% above that on Hartree–Fock's levels, and its rate at kT = 3 eV is 15% above theirs."}, "in_ωB97M-V": {"dipole_moment_D": 2.14, "mean_polarisability_Å³": 10.9}, "atoms_in_ωB97X-D3(BJ)_Å": "Al 0.000 0.000 0.000; C -1.111 -0.707 -1.427; H -1.613 -1.628 -1.117; H -0.545 -0.910 -2.340; H -1.901 0.009 -1.679; C 1.808 0.691 -0.158; H 2.132 0.787 -1.198; H 2.515 0.028 0.353; H 1.896 1.670 0.323; Br -0.913 0.032 2.074", "run_times": ["ωB97X-D3(BJ) relaxations of a neutral species, with its vibrations, and its single points in four functionals and with spin–orbit coupling, and its ions at that structure, its Hartree–Fock orbitals and its dipole in small fields, in PySCF (10 atoms): 572 s on 4 vCPUs (AMD EPYC).", "ωB97X-D3(BJ) single points of a neutral and its cation, with the neutral's Hartree–Fock orbitals and G0W0 levels, in PySCF (10 atoms): 38 s on 4 vCPUs (Intel Xeon)."]}